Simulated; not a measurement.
{"formula": "C6H4Cl3NO2S", "space_group": "P2_1/c", "property": "electric field gradients and quadrupole couplings", "method": {"name": "r²SCAN+rVV10", "program": "dft", "known_error": "In our tests on 74 crystals, 83 quadrupole couplings of various elements lay typically 10% from the measured ones, and within 25% four times in five, though small ones can be far off."}, "notes": ["The gradients are for atoms at rest. Vzz is the tensor's principal value of largest size. A coupling is the size of eQVzz/h, for the isotope's tabulated quadrupole moment Q (Stone, IAEA, INDC(NDS)-0833, 2021). A site's number counts its element's sites in the structure's order.", "Our tests had no ²H, and no ¹⁴N in a molecule. Where water or a CH₃, NH₃ or NH₄ group turns, a measured coupling is an average, and can be far smaller.", "The remaining notes are on the crystal's structure and ground state.", "In a crystal of molecules, the gap in r²SCAN+rVV10 was typically 35 to 45% narrower than by G₀W₀ in our tests."], "structure": {"cell": {"a": 6.621, "b": 15.682, "c": 10.142, "beta": 119.93}, "sites": [["C", "4e", 0.0411, 0.0247, 0.208], ["C", "4e", 0.0577, 0.1123, 0.2363], ["C", "4e", 0.1287, 0.5314, 0.8295], ["C", "4e", 0.1562, 0.1449, 0.3834], ["C", "4e", 0.2312, 0.0016, 0.4765], ["C", "4e", 0.2444, 0.0887, 0.5047], ["H", "4e", 0.0362, 0.5003, 0.4066], ["H", "4e", 0.1188, 0.5995, 0.8107], ["H", "4e", 0.1648, 0.213, 0.4022], ["H", "4e", 0.3214, 0.1122, 0.62], ["O", "4e", 0.0489, 0.2329, 0.6387], ["O", "4e", 0.0395, 0.6461, 0.5422], ["N", "4e", 0.3481, 0.6992, 0.4866], ["S", "4e", 0.0437, 0.6837, 0.4148], ["Cl", "4e", 0.3455, 0.5678, 0.1286], ["Cl", "4e", 0.3885, 0.7377, 0.3399], ["Cl", "4e", 0.4979, 0.6028, 0.5554]], "relaxed_in": "r²SCAN+rVV10", "starting_structure": "a measured one from the Crystallography Open Database"}, "values": {"sites": {"C1": {"Vzz_1e21_V_per_m2": 3.29, "asymmetry": 0.25}, "C2": {"Vzz_1e21_V_per_m2": -2.14, "asymmetry": 0.69}, "C3": {"Vzz_1e21_V_per_m2": 2.74, "asymmetry": 0.3}, "C4": {"Vzz_1e21_V_per_m2": 3.4, "asymmetry": 0.25}, "C5": {"Vzz_1e21_V_per_m2": -3.76, "asymmetry": 0.27}, "C6": {"Vzz_1e21_V_per_m2": 2.61, "asymmetry": 0.24}, "H1": {"Vzz_1e21_V_per_m2": 2.88, "asymmetry": 0.04, "isotope": "2H", "quadrupole_coupling_size_MHz": 0.199, "highest_NQR_line_MHz": 0.152}, "H2": {"Vzz_1e21_V_per_m2": 2.82, "asymmetry": 0.06, "isotope": "2H", "quadrupole_coupling_size_MHz": 0.195, "highest_NQR_line_MHz": 0.149}, "H3": {"Vzz_1e21_V_per_m2": 2.83, "asymmetry": 0.05, "isotope": "2H", "quadrupole_coupling_size_MHz": 0.196, "highest_NQR_line_MHz": 0.149}, "H4": {"Vzz_1e21_V_per_m2": 2.87, "asymmetry": 0.07, "isotope": "2H", "quadrupole_coupling_size_MHz": 0.199, "highest_NQR_line_MHz": 0.152}, "O1": {"Vzz_1e21_V_per_m2": 11.4, "asymmetry": 0.26, "isotope": "17O", "quadrupole_coupling_size_MHz": 7.05, "highest_NQR_line_MHz": 2.09}, "O2": {"Vzz_1e21_V_per_m2": 11.4, "asymmetry": 0.23, "isotope": "17O", "quadrupole_coupling_size_MHz": 7.03, "highest_NQR_line_MHz": 2.09}, "N": {"Vzz_1e21_V_per_m2": -13.3, "asymmetry": 0.34, "isotope": "14N", "quadrupole_coupling_size_MHz": 6.56, "highest_NQR_line_MHz": 5.47}, "S": {"Vzz_1e21_V_per_m2": 5.97, "asymmetry": 0.17, "isotope": "33S", "quadrupole_coupling_size_MHz": 10.0, "highest_NQR_line_MHz": 5.03}, "Cl1": {"Vzz_1e21_V_per_m2": 35.3, "asymmetry": 0.15, "Vzz_axis": "towards a neighbouring C", "isotope": "35Cl", "quadrupole_coupling_size_MHz": 69.7, "highest_NQR_line_MHz": 35.0}, "Cl2": {"Vzz_1e21_V_per_m2": 51.6, "asymmetry": 0.04, "Vzz_axis": "towards a neighbouring N", "isotope": "35Cl", "quadrupole_coupling_size_MHz": 102, "highest_NQR_line_MHz": 50.9}, "Cl3": {"Vzz_1e21_V_per_m2": 51.2, "asymmetry": 0.02, "Vzz_axis": "towards a neighbouring N", "isotope": "35Cl", "quadrupole_coupling_size_MHz": 101, "highest_NQR_line_MHz": 50.5}}}, "ground_state": {"method": "r²SCAN+rVV10", "program": "dft", "energy_above_hull_meV_per_atom": 414, "magnetic_order": "none"}, "notes_on_the_results": {"notes": ["By Löwdin's projections, Cl1's p orbital along the axis of Vzz holds 1.27 electrons, and the two across it 1.93 each on average; Cl2's p orbital along the axis of Vzz holds 1.05 electrons, and the two across it 1.95 each on average; Cl3's p orbital along the axis of Vzz holds 1.06 electrons, and the two across it 1.96 each on average. These counts move charge from anions to cations, so they compare only between sites with like neighbours, and to about 0.03 electron. In our tests such counts followed large changes of a gradient, but not always those of about 10%.", "The remaining notes are on the crystal's structure and ground state.", "Its volume ends 8% smaller than in the measured structure from which it began. The calculation leaves out thermal and zero-point expansion."]}, "run_times": {"this_property": ["r²SCAN+rVV10 single point with electric field gradients (68 atoms, 48 k-points): 33 s on 16 vCPUs (Intel Xeon).", "r²SCAN+rVV10 single point (68 atoms, 48 k-points): 73 s on 16 vCPUs (Intel Xeon).", "Together these used 28 vCPU-minutes."]}}